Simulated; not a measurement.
{"formula": "Zn2In2Ga", "space_group": "P4/mbm", "property": "plasma frequency and Fermi velocity", "method": {"name": "r²SCAN", "program": "The DFT code and BoltzTraP2 26.3.1", "known_error": "In our tests on 28 metals, its plasma frequencies missed the measured ones by 13% in the median and were mostly too high, most of all in the magnets Fe and FeSn, at 1.7 and 2.6 times the measured."}, "notes": ["BoltzTraP2 interpolated the bands from 4410 irreducible k-points. The sums over the Fermi surface are at 300 K, without spin–orbit coupling. The plasma frequency is Drude's, unscreened. All electrons are taken to have one mean free path λ, which isn't calculated. Correlations that make electrons heavier are left out."], "structure": {"cell": {"a": 6.883, "c": 4.273}, "sites": [["Zn", "4g", 0.131, 0.631, 0], ["In", "4h", 0.3259, 0.8259, 0.5], ["Ga", "2a", 0, 0, 0]], "relaxed_in": "r²SCAN", "starting_structure": "a calculated one from the Alexandria database"}, "values": {"plasma_frequency_eV": 8.84, "rms_fermi_velocity_1e5_m_per_s": 12.6, "resistivity_times_mean_free_path_1e-16_ohm_m2": 8.2, "lowest_plasma_frequency_eV": 8.53, "highest_plasma_frequency_eV": 8.99, "resistivity_times_mean_free_path_along_best_axis_1e-16_ohm_m2": 7.87, "resistivity_times_mean_free_path_along_worst_axis_1e-16_ohm_m2": 8.97}, "ground_state": {"method": "r²SCAN", "program": "dft", "energy_above_hull_meV_per_atom": 113, "magnetic_order": "none"}, "notes_on_the_results": {"notes": ["The plasma frequency is 8.99 eV in the ab plane and 8.53 along c, with a root mean square of 8.84. On their own k-mesh, these sums have 0.38 states per eV and atom at the Fermi level.", "The resistivity times λ is 7.87 × 10⁻¹⁶ Ω m² in the ab plane and 8.97 along c, with a harmonic mean of 8.20."]}, "run_times": {"this_property": ["r²SCAN single point with band energies (10 atoms, 216 k-points, bands at 48 k-points): 28 s on 4 vCPUs (Intel Xeon).", "r²SCAN single point with band energies, 14 runs (10 atoms, 216 k-points): from 8 s (bands at 110 k-points) to 35 s (bands at 320 k-points) on 16 vCPUs, summing to 5.0 min.", "BoltzTraP2, band interpolation and Boltzmann transport, 5 runs (10 atoms): from 16 s (9 bands, 48 irreducible k-points) to 33 s (10 bands, 1,650 irreducible k-points) on 4 vCPUs (AMD EPYC), summing to 1.7 min.", "BoltzTraP2, band interpolation and Boltzmann transport (10 atoms, 10 bands, 4,410 irreducible k-points): 1.8 min on 32 vCPUs (Intel Xeon).", "Together these used 2.4 vCPU-hours."]}}